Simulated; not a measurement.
{"formula": "Sr3LaV3O12", "space_group": "Cm", "property": "relaxed structure and formation energy", "method": {"name": "r²SCAN", "program": "dft", "known_error": "On oxides and halides in our tests, it missed measured formation enthalpies by 0.07 eV per atom and volumes by 1% on average. Its competing phases and elements may have used any of our builds. Put on one zero, their energies agreed within 0.13 meV per atom in nine of ten, but about one magnetic run in fifty ended in another state."}, "notes": ["The hull is built from a list of measured and predicted phases of these elements, in the same method. Most of those were relaxed by a learned potential and then loosely by DFT, which in a few left the potential's cell as it was.", "In our tests the cohesive energies of 22 transition metals missed by 0.4 eV per atom on average, and a compound carries its elements' errors in proportion.", "A label such as Sr1 counts that element's sites, in the structure's order.", "Our list of phases has no other structure of this formula, so none was compared.", "The relaxed crystal is itself among the listed phases, one from the Materials Project.", "In our tests on thirteen oxides of pentavalent V, the gap in r²SCAN was from 13% narrower than the measured one to 30% wider, and more often wider."], "caution": "Some of these results are doubtful; see the notes after them.", "structure": {"cell": {"a": 21.058, "b": 5.577, "c": 9.244, "beta": 94.55}, "sites": [["Sr", "2a", 0, 0, 0], ["Sr", "2a", 0.0628, 0, 0.6597], ["Sr", "2a", 0.1967, 0, 0.0028], ["Sr", "2a", 0.3993, 0, -0.0028], ["Sr", "2a", 0.5385, 0, 0.3138], ["Sr", "2a", 0.8704, 0, 0.6516], ["La", "2a", 0.3209, 0, 0.3337], ["La", "2a", 0.6766, 0, 0.6408], ["V", "2a", 0.1372, 0, 0.3464], ["V", "2a", 0.2644, 0, 0.6629], ["V", "2a", 0.467, 0, 0.6663], ["V", "2a", 0.5957, 0, 0.9784], ["V", "2a", 0.8033, 0, 0.0053], ["V", "2a", 0.9274, 0, 0.3204], ["O", "2a", 0.0803, 0, 0.2069], ["O", "2a", 0.1892, 0, 0.7183], ["O", "2a", 0.2101, 0, 0.2803], ["O", "2a", 0.3194, 0, 0.8032], ["O", "2a", 0.4041, 0, 0.5336], ["O", "2a", 0.5203, 0, 0.0398], ["O", "2a", 0.5402, 0, 0.5999], ["O", "2a", 0.6475, 0, 0.1236], ["O", "2a", 0.7448, 0, 0.8631], ["O", "2a", 0.8522, 0, 0.3746], ["O", "2a", 0.8766, 0, 0.9388], ["O", "2a", 0.9771, 0, 0.4734], ["O", "4b", 0.1057, 0.2488, 0.8747], ["O", "4b", 0.125, 0.2415, 0.4562], ["O", "4b", 0.2712, 0.2495, 0.5573], ["O", "4b", 0.2993, 0.2415, 0.104], ["O", "4b", 0.4391, 0.2498, 0.2179], ["O", "4b", 0.4617, 0.2473, 0.7731]], "relaxed_in": "r²SCAN", "before_relaxation": {"source": "a calculated one from the Materials Project", "space_group": "Cm", "cell": {"a": 21.323, "b": 5.676, "c": 9.364, "beta": 95.66}, "sites": [["Sr", "2a", 0, 0, 0], ["Sr", "2a", 0.0648, 0, 0.6667], ["Sr", "2a", 0.195, 0, 0.0058], ["Sr", "2a", 0.3994, 0, 0.0031], ["Sr", "2a", 0.5337, 0, 0.3239], ["Sr", "2a", 0.8671, 0, 0.6604], ["La", "2a", 0.3198, 0, 0.3348], ["La", "2a", 0.6773, 0, 0.6339], ["V", "2a", 0.1368, 0, 0.3472], ["V", "2a", 0.2636, 0, 0.665], ["V", "2a", 0.4676, 0, 0.6675], ["V", "2a", 0.5963, 0, 0.9865], ["V", "2a", 0.802, 0, 0.0069], ["V", "2a", 0.9288, 0, 0.3239], ["O", "2a", 0.0802, 0, 0.204], ["O", "2a", 0.1885, 0, 0.7217], ["O", "2a", 0.2104, 0, 0.2827], ["O", "2a", 0.3213, 0, 0.8034], ["O", "2a", 0.407, 0, 0.5248], ["O", "2a", 0.5209, 0, 0.0498], ["O", "2a", 0.5427, 0, 0.6095], ["O", "2a", 0.6519, 0, 0.1286], ["O", "2a", 0.7445, 0, 0.858], ["O", "2a", 0.8548, 0, 0.3868], ["O", "2a", 0.8758, 0, 0.943], ["O", "2a", 0.9854, 0, 0.4673], ["O", "4b", 0.1046, 0.2459, 0.8832], ["O", "4b", 0.1247, 0.243, 0.4571], ["O", "4b", 0.2698, 0.2499, 0.558], ["O", "4b", 0.2982, 0.2406, 0.1067], ["O", "4b", 0.4378, 0.2495, 0.2188], ["O", "4b", 0.4604, 0.2487, 0.7735]]}}, "values": {"formation_energy_eV_per_atom": -3.143, "energy_above_hull_meV_per_atom": 33, "cohesive_energy_eV_per_atom": 6.17, "band_gap_eV": 3.78, "density_g_per_cm3": 4.58, "volume_Å3_per_atom": 14.24, "magnetic_order": "none", "dimensions_of_bonding": 3, "is_polar": true, "nearest_neighbours_Å": {"V–O": 1.66, "La–O": 2.35, "Sr–O": 2.36}, "neighbours": {"Sr1": "10 O at 2.45 to 2.94 Å", "Sr2 and Sr4": "10 O at 2.36 to 2.89 Å", "Sr3": "12 O (6 at 2.56 to 2.65 and 6 at 3.21 to 3.29 Å) [distorted SrO₁₂ icosahedron]", "Sr5": "9 O (6 at 2.53 to 2.64 and 3 at 3.00 to 3.11 Å) [2 more O at 3.45 Å]", "Sr6": "12 O at 2.56 to 3.41 Å [distorted SrO₁₂ icosahedron]", "La1 and La2": "10 O at 2.35 to 3.12 Å", "V1, V2, V3, V4, V5 and V6": "4 O at 1.66 to 1.73 Å [VO₄ tetrahedron, angles 103 to 115°]", "O1 and O4": "1 V at 1.67 to 1.69 Å and 4 Sr (1 at 2.36 to 2.45 and 3 at 3.11 to 3.34 Å)", "O2": "1 V at 1.70 Å, 2 Sr at 2.62 and 2.67 Å and 2 La at 2.89 Å", "O3": "1 V at 1.70 Å, 1 La at 2.35 Å and 1 Sr at 2.56 Å", "O5 and O9": "1 V at 1.73 Å, 1 La at 2.41 to 2.44 Å and 2 Sr at 3.10 to 3.27 Å", "O6, O11 and O18": "1 V at 1.70 to 1.73 Å and 4 Sr at 2.53 to 2.89 Å", "O7 and O17": "1 V at 1.70 to 1.72 Å, 3 Sr at 2.56 to 2.87 Å and 1 La at 2.87 to 3.12 Å", "O8": "1 V at 1.66 Å and 3 Sr (1 at 3.00 and 2 at 3.21 Å)", "O10 and O15": "1 V at 1.70 to 1.71 Å, 1 Sr at 2.56 to 2.61 Å and 2 La at 2.60 to 2.88 Å", "O12": "1 V at 1.69 Å and 2 Sr at 2.39 and 2.89 Å", "O13": "1 V at 1.72 Å, 3 Sr (1 at 2.53, 1 at 2.58 and 1 at 2.94 Å) and 1 La at 3.06 Å", "O14 and O16": "1 V at 1.71 to 1.72 Å, 1 La at 2.42 to 2.53 Å and 2 Sr at 2.60 to 2.75 Å"}, "shortest_distances_of_other_pairs_Å": {"La–V": 3.34, "Sr–V": 3.38, "Sr–Sr": 3.5, "Sr–La": 3.64, "V–V": 3.76}, "lowest_mixture_of_other_formulas": [{"formula": "Sr3V2O8", "space_group": "R-3m", "share_of_atoms": 0.684, "formation_energy_eV_per_atom": -3.125, "structure_is_from": "the Materials Project"}, {"formula": "LaVO4", "space_group": "I4_1/amd", "share_of_atoms": 0.316, "formation_energy_eV_per_atom": -3.287, "structure_is_from": "the Materials Project"}], "energy_above_that_mixture_meV_per_atom": 33}, "notes_on_the_results": {"notes": ["DFT reaches this structure both by itself and after a learned potential has taken the relaxation's first steps. No distortion of lower symmetry was looked for, except any that an order of spins or orbitals brings, so the crystal may be unstable against one.", "Through its 9 to 12 O, each Sr shares faces with 3 to 7 Sr and 0 to 3 La, edges with 0 to 6 Sr, 0 to 1 La and 3 to 6 V, and corners with 0 to 4 Sr, 0 to 4 La and 0 to 4 V. Through its 10 O, La1 shares faces with 4 Sr, edges with 1 Sr and 3 V, and corners with 2 Sr, 4 La and 4 V. Through its 10 O, La2 shares faces with 6 Sr, edges with 3 V, and corners with 2 Sr, 4 La and 4 V. Through its 4 O, each V shares edges with 2 to 5 Sr and 0 to 3 La, and corners with 1 to 5 Sr and 0 to 3 La.", "The formation energy is relative to fcc Sr (ferromagnetic in r²SCAN, unlike the real metal; the moments lower that metal by about 8 meV per Sr atom), double hcp La, bcc V and O₂ molecules.", "The LaVO₄ in the mixture lies 10 meV per atom below a measured form, which is in space group P2_1/c (COD 2300278).", "No moments survive from a start with parallel spins.", "Whether the band gap is direct is left open, since the calculated cell is nearly 3 copies of a smaller one, whose bands it folds together."]}, "run_times": {"relaxation_and_ground_state": ["The learned potential PET-OMat, first guess at the structure, which DFT may not use (38 atoms): 27 s on 4 vCPUs (AMD EPYC).", "r²SCAN single point, 3 runs (38 atoms): from 18 s (80 k-points) to 27 s (25 k-points, spin-polarised) on 16 vCPUs (AMD EPYC), summing to 71 s.", "r²SCAN relaxation, 2 runs (38 atoms): 16 s (15 k-points, 6 steps) and 19 s (25 k-points, 7 steps) on 16 vCPUs (AMD EPYC).", "r²SCAN single point with band energies, 2 runs (38 atoms, 25 k-points): 26 s (bands at 27 k-points) and 40 s (bands at 56 k-points) on 16 vCPUs (AMD EPYC).", "Together these used 48 vCPU-minutes."]}}